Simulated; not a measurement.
{"formula": "CePu2I6", "space_group": "C2/m", "property": "a calculation that gave no result", "of": {"calculation": "relaxation and ground state"}, "method": {"name": "r²SCAN+rVV10", "program": "dft"}, "structure": {"left_out_as_possibly_compressed": true, "relaxed_in": null, "starting_structure": "a calculated one from the Alexandria database"}, "notes_on_the_results": {"notes": ["It was stopped before it finished."]}, "run_times": {"relaxation_and_ground_state": ["The learned potential PET-OMat, first guess at the structure, which DFT may not use (9 atoms): 12 s on 4 vCPUs (AMD EPYC).", "r²SCAN+rVV10 single point, with its SCF unconverged (9 atoms, 24 k-points, spin-polarised): 5.7 min on 4 vCPUs (Intel Xeon).", "r²SCAN+rVV10 single point, with its SCF unconverged (36 atoms, 40 k-points, spin-polarised, light settings): 10 min on 16 vCPUs (AMD EPYC).", "r²SCAN+rVV10 single point, 16 runs (spin-polarised): from 49 s (9 atoms, 96 k-points, light settings) to 42 min (18 atoms, 60 k-points, light settings) on 16 vCPUs, summing to 2.4 h.", "r²SCAN+rVV10 single point (36 atoms, 40 k-points, spin-polarised, light settings): 97 min on 32 vCPUs (Intel Xeon).", "r²SCAN+rVV10 relaxation, 4 runs (spin-polarised): from 3.1 min (9 atoms, 135 k-points, 5 steps) to 2.7 h (36 atoms, 40 k-points, 10 steps) on 16 vCPUs, summing to 3.9 h.", "r²SCAN+rVV10 relaxation, 3 runs (spin-polarised): from 48 min (9 atoms, 288 k-points, 7 steps) to 93 min (18 atoms, 54 k-points, 12 steps) on 32 vCPUs (Intel Xeon), summing to 3.6 h.", "r²SCAN+rVV10 relaxation, with its SCF unconverged, 7 runs (spin-polarised): from 4.0 min (18 atoms, 54 k-points) to 2.5 h (36 atoms, 96 k-points) on 16 vCPUs, summing to 4.1 h.", "r²SCAN+rVV10 relaxation, out of memory, 2 runs (36 atoms, spin-polarised): 5 s (40 k-points) and 9 s (96 k-points) on 32 vCPUs (Intel Xeon).", "r²SCAN+rVV10 relaxation, unfinished, 2 runs (18 atoms, 192 k-points, spin-polarised): 5.0 h each on 32 vCPUs.", "Together these used 654 vCPU-hours."]}}